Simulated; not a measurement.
{"series": "AlN with n Ca on cation sites and n Ge on cation sites, in a cell of 48 formula units, stress-free", "what_changes": "the number n", "about": "These values are gathered from the members' own records, and the series may have further members that aren't given here. A pair of members is compared in the methods that have both. The methods disagree on it if two put it in opposite orders, each by more than any stated margin, and it's otherwise too close to tell if one is within that margin. Signs are counted likewise. A percentage is null where the mean size is within the margin. Agreement between methods doesn't show that they're right.", "quantities": [{"quantity": "the rock salt phase's energy over the wurtzite phase's, in meV per formula unit", "methods_and_checks": ["DFT, from structures that the learned potential PET-MAD proposed. Each semilocal functional has its own relaxations, and any other method is a single point on those of r²SCAN+rVV10. Rock salt's cations are always quasi-random. The nearest checks against measurements follow, for r²SCAN+rVV10. The dopant's share past which rock salt is lower than wurtzite, against where it first appears in films: 33% off on 4 values (mark 25%). This missed our marks. It's 49% against 35 to 40% in AlScN, 37% against 58% in ZnMgO, and 19% against 30% in AlCrN."], "members": [{"member": "n = 0 (Al48N48)", "r²SCAN+rVV10": 300.9, "r²SCAN": 342.2, "PBEsol": 208.7, "LDA": 194.0, "HSE06": 290.4, "RPA@r²SCAN": 313.4}, {"member": "n = 2 (Al44Ca2Ge2N48)", "r²SCAN+rVV10": 351.7, "r²SCAN": 394.0, "PBEsol": 256.0, "LDA": 242.7, "HSE06": 347.9}, {"member": "n = 4 (Al40Ca4Ge4N48)", "r²SCAN+rVV10": 350.7, "r²SCAN": 394.2, "PBEsol": 255.5, "LDA": 241.9, "HSE06": 354.5}, {"member": "n = 6 (Al36Ca6Ge6N48)", "r²SCAN+rVV10": 403.0, "r²SCAN": 447.5, "PBEsol": 304.9, "LDA": 291.7, "HSE06": 415.1}, {"member": "n = 8 (Al32Ca8Ge8N48)", "r²SCAN+rVV10": 427.6, "r²SCAN": 467.3, "PBEsol": 332.4, "LDA": 319.7, "HSE06": 444.3}, {"member": "n = 12 (Al24Ca12Ge12N48)", "note": "Its own record lists a doubt. In r²SCAN, the rock salt phase distorted past our own limit of 0.40 Å rms.", "r²SCAN+rVV10": 361.7, "PBEsol": 294.5, "LDA": 283.0, "HSE06": 386.2}], "agreement": {"margin": 2.0, "all methods": {"on_each_member's_sign": {"agree": 6, "disagree": 0}, "on_each_pair's_order": {"agree": 14, "disagree": 0, "too_close_to_tell": 1}}, "PBEsol against r²SCAN+rVV10": {"on_each_member's_sign": {"agree": 6, "disagree": 0}, "on_each_pair's_order": {"agree": 14, "disagree": 0, "too_close_to_tell": 1}, "mean_difference": -90.6, "mean_absolute_difference_as_percent_of_the_mean_size": 24.8, "mean_absolute_difference_in_changes_between_members_as_percent_of_their_mean_size": 20.6}, "LDA against r²SCAN+rVV10": {"on_each_member's_sign": {"agree": 6, "disagree": 0}, "on_each_pair's_order": {"agree": 14, "disagree": 0, "too_close_to_tell": 1}, "mean_difference": -104.0, "mean_absolute_difference_as_percent_of_the_mean_size": 28.4, "mean_absolute_difference_in_changes_between_members_as_percent_of_their_mean_size": 21.3}, "HSE06 against r²SCAN+rVV10": {"on_each_member's_sign": {"agree": 6, "disagree": 0}, "on_each_pair's_order": {"agree": 14, "disagree": 0, "too_close_to_tell": 1}, "mean_difference": 7.13, "mean_absolute_difference_as_percent_of_the_mean_size": 3.3, "mean_absolute_difference_in_changes_between_members_as_percent_of_their_mean_size": 30.6}, "r²SCAN against r²SCAN+rVV10": {"on_each_member's_sign": {"agree": 5, "disagree": 0}, "on_each_pair's_order": {"agree": 9, "disagree": 0, "too_close_to_tell": 1}, "mean_difference": 42.3, "mean_absolute_difference_as_percent_of_the_mean_size": 11.5, "mean_absolute_difference_in_changes_between_members_as_percent_of_their_mean_size": 3.9}}}, {"quantity": "the wurtzite phase's gap, in eV", "methods_and_checks": ["DFT, from structures that the learned potential PET-MAD proposed. Each semilocal functional has its own relaxations, and any other method is a single point on those of r²SCAN+rVV10. The gap counts a defect's level. The nearest checks against measurements follow. The HSE06 gap, against AlScN, AlBN, AlYN and ZnMgO films: 12% off on 13 values (mark 10%); the changes are 39% off; 7 of 8 go the right way. This missed our marks."], "members": [{"member": "n = 0 (Al48N48)", "r²SCAN+rVV10": 4.89, "r²SCAN": 4.9, "PBEsol": 4.11, "LDA": 4.42, "HSE06": 5.63, "G₀W₀@r²SCAN": 6.42}, {"member": "n = 2 (Al44Ca2Ge2N48)", "r²SCAN+rVV10": 3.91, "r²SCAN": 3.92, "PBEsol": 3.25, "LDA": 3.49, "HSE06": 4.75}, {"member": "n = 4 (Al40Ca4Ge4N48)", "r²SCAN+rVV10": 2.97, "r²SCAN": 2.97, "PBEsol": 2.41, "LDA": 2.59, "HSE06": 3.86}, {"member": "n = 6 (Al36Ca6Ge6N48)", "r²SCAN+rVV10": 2.21, "r²SCAN": 2.2, "PBEsol": 1.73, "LDA": 1.91, "HSE06": 3.06}, {"member": "n = 8 (Al32Ca8Ge8N48)", "r²SCAN+rVV10": 2.1, "r²SCAN": 2.08, "PBEsol": 1.63, "LDA": 1.8, "HSE06": 2.93}, {"member": "n = 12 (Al24Ca12Ge12N48)", "r²SCAN+rVV10": 1.6, "r²SCAN": 1.59, "PBEsol": 1.18, "LDA": 1.35, "HSE06": 2.42}], "agreement": {"margin": 0.03, "all methods": {"on_each_member's_sign": {"agree": 6, "disagree": 0}, "on_each_pair's_order": {"agree": 15, "disagree": 0}}, "r²SCAN against r²SCAN+rVV10": {"on_each_member's_sign": {"agree": 6, "disagree": 0}, "on_each_pair's_order": {"agree": 15, "disagree": 0}, "mean_difference": -0.00333, "mean_absolute_difference_as_percent_of_the_mean_size": 0.3, "mean_absolute_difference_in_changes_between_members_as_percent_of_their_mean_size": 1.0}, "PBEsol against r²SCAN+rVV10": {"on_each_member's_sign": {"agree": 6, "disagree": 0}, "on_each_pair's_order": {"agree": 15, "disagree": 0}, "mean_difference": -0.562, "mean_absolute_difference_as_percent_of_the_mean_size": 19.1, "mean_absolute_difference_in_changes_between_members_as_percent_of_their_mean_size": 10.8}, "LDA against r²SCAN+rVV10": {"on_each_member's_sign": {"agree": 6, "disagree": 0}, "on_each_pair's_order": {"agree": 15, "disagree": 0}, "mean_difference": -0.353, "mean_absolute_difference_as_percent_of_the_mean_size": 12.0, "mean_absolute_difference_in_changes_between_members_as_percent_of_their_mean_size": 6.8}, "HSE06 against r²SCAN+rVV10": {"on_each_member's_sign": {"agree": 6, "disagree": 0}, "on_each_pair's_order": {"agree": 15, "disagree": 0}, "mean_difference": 0.828, "mean_absolute_difference_as_percent_of_the_mean_size": 28.1, "mean_absolute_difference_in_changes_between_members_as_percent_of_their_mean_size": 3.8}}}, {"quantity": "the barrier to uniform reversal by the layered hexagonal structure, in meV per formula unit", "methods_and_checks": ["DFT, from structures that the learned potential PET-MAD proposed. Each semilocal functional has its own relaxations, and any other method is a single point on those of r²SCAN+rVV10. A barrier is its top over the starting state, so it leaves out the larger climb from any lower structure on the way. Barriers have no measured values. The nearest checks against measurements follow, for r²SCAN+rVV10. The steepest slope of a uniform reversal's energy against its polarisation, in stress-free cells, against alloy films' coercive fields: 4.0 times as large on 9 values (mark 50%). This missed our marks. In clamped AlScN it's 6 times. Films switch by nuclei and moving walls. That slope's relative changes, against those of coercive fields: the changes are 39% off; 12 of 14 go the right way. This met our marks."], "members": [{"member": "n = 0 (Al48N48)", "r²SCAN+rVV10": 226.2, "r²SCAN": 234.8, "PBEsol": 194.5, "LDA": 194.1, "HSE06": 223.6, "RPA@r²SCAN": 243.0}, {"member": "n = 2 (Al44Ca2Ge2N48)", "r²SCAN+rVV10": 246.4, "r²SCAN": 255.7, "PBEsol": 209.7, "LDA": 208.7, "HSE06": 244.7}, {"member": "n = 4 (Al40Ca4Ge4N48)", "r²SCAN+rVV10": 253.3, "r²SCAN": 263.3, "PBEsol": 212.3, "LDA": 210.4, "HSE06": 252.5}, {"member": "n = 6 (Al36Ca6Ge6N48)", "r²SCAN+rVV10": 270.9, "r²SCAN": 281.8, "PBEsol": 227.6, "LDA": 224.9, "HSE06": 272.2}, {"member": "n = 8 (Al32Ca8Ge8N48)", "r²SCAN+rVV10": 299.3, "r²SCAN": 310.6, "PBEsol": 250.4, "LDA": 247.3, "HSE06": 302.7}, {"member": "n = 12 (Al24Ca12Ge12N48)", "r²SCAN+rVV10": 297.1, "r²SCAN": 307.1, "PBEsol": 249.3, "LDA": 245.4, "HSE06": 303.8}], "agreement": {"margin": 2.0, "all methods": {"on_each_member's_sign": {"agree": 6, "disagree": 0}, "on_each_pair's_order": {"agree": 13, "disagree": 0, "too_close_to_tell": 2}}, "r²SCAN against r²SCAN+rVV10": {"on_each_member's_sign": {"agree": 6, "disagree": 0}, "on_each_pair's_order": {"agree": 15, "disagree": 0}, "mean_difference": 10.0, "mean_absolute_difference_as_percent_of_the_mean_size": 3.8, "mean_absolute_difference_in_changes_between_members_as_percent_of_their_mean_size": 3.4}, "PBEsol against r²SCAN+rVV10": {"on_each_member's_sign": {"agree": 6, "disagree": 0}, "on_each_pair's_order": {"agree": 14, "disagree": 0, "too_close_to_tell": 1}, "mean_difference": -41.6, "mean_absolute_difference_as_percent_of_the_mean_size": 15.7, "mean_absolute_difference_in_changes_between_members_as_percent_of_their_mean_size": 22.7}, "LDA against r²SCAN+rVV10": {"on_each_member's_sign": {"agree": 6, "disagree": 0}, "on_each_pair's_order": {"agree": 13, "disagree": 0, "too_close_to_tell": 2}, "mean_difference": -43.7, "mean_absolute_difference_as_percent_of_the_mean_size": 16.5, "mean_absolute_difference_in_changes_between_members_as_percent_of_their_mean_size": 27.0}, "HSE06 against r²SCAN+rVV10": {"on_each_member's_sign": {"agree": 6, "disagree": 0}, "on_each_pair's_order": {"agree": 14, "disagree": 0, "too_close_to_tell": 1}, "mean_difference": 1.05, "mean_absolute_difference_as_percent_of_the_mean_size": 1.0, "mean_absolute_difference_in_changes_between_members_as_percent_of_their_mean_size": 11.9}}}, {"quantity": "the barrier on the lowest free path found, in meV per formula unit", "methods_and_checks": ["DFT, from structures that the learned potential PET-MAD proposed. Each semilocal functional has its own relaxations, and any other method is a single point on those of r²SCAN+rVV10. A barrier is its top over the starting state, so it leaves out the larger climb from any lower structure on the way. On a free path the rows of atoms needn't reverse in step, so its barrier depends on the cell's size. The main method is r²SCAN+rVV10. The other methods have only the saddle that is highest in the main one. Barriers have no measured values. The nearest checks against measurements follow, for r²SCAN+rVV10. The steepest slope of a uniform reversal's energy against its polarisation, in stress-free cells, against alloy films' coercive fields: 4.0 times as large on 9 values (mark 50%). This missed our marks. In clamped AlScN it's 6 times. Films switch by nuclei and moving walls. That slope's relative changes, against those of coercive fields: the changes are 39% off; 12 of 14 go the right way. This met our marks."], "members": [{"member": "n = 0 (Al48N48)", "r²SCAN+rVV10": 95.0, "r²SCAN": 91.4, "PBEsol": 92.5, "LDA": 96.0, "HSE06": 92.0}, {"member": "n = 2 (Al44Ca2Ge2N48)", "r²SCAN+rVV10": 87.9, "r²SCAN": 84.6, "PBEsol": 85.2, "LDA": 88.5, "HSE06": 84.8}, {"member": "n = 4 (Al40Ca4Ge4N48)", "r²SCAN+rVV10": 79.3, "r²SCAN": 76.3, "PBEsol": 76.2, "LDA": 79.4, "HSE06": 76.1}, {"member": "n = 6 (Al36Ca6Ge6N48)", "r²SCAN+rVV10": 66.5, "r²SCAN": 63.3, "PBEsol": 64.9, "LDA": 67.8, "HSE06": 63.5}, {"member": "n = 8 (Al32Ca8Ge8N48)", "r²SCAN+rVV10": 59.9, "r²SCAN": 57.3, "PBEsol": 58.4, "LDA": 60.8, "HSE06": 57.9}, {"member": "n = 12 (Al24Ca12Ge12N48)", "r²SCAN+rVV10": 42.5, "r²SCAN": 41.6, "PBEsol": 38.9, "LDA": 40.4, "HSE06": 41.5}], "agreement": {"margin": 2.0, "all methods": {"on_each_member's_sign": {"agree": 6, "disagree": 0}, "on_each_pair's_order": {"agree": 15, "disagree": 0}}, "r²SCAN against r²SCAN+rVV10": {"on_each_member's_sign": {"agree": 6, "disagree": 0}, "on_each_pair's_order": {"agree": 15, "disagree": 0}, "mean_difference": -2.77, "mean_absolute_difference_as_percent_of_the_mean_size": 3.9, "mean_absolute_difference_in_changes_between_members_as_percent_of_their_mean_size": 4.4}, "PBEsol against r²SCAN+rVV10": {"on_each_member's_sign": {"agree": 6, "disagree": 0}, "on_each_pair's_order": {"agree": 15, "disagree": 0}, "mean_difference": -2.5, "mean_absolute_difference_as_percent_of_the_mean_size": 3.5, "mean_absolute_difference_in_changes_between_members_as_percent_of_their_mean_size": 4.2}, "LDA against r²SCAN+rVV10": {"on_each_member's_sign": {"agree": 6, "disagree": 0}, "on_each_pair's_order": {"agree": 15, "disagree": 0}, "mean_difference": 0.3, "mean_absolute_difference_as_percent_of_the_mean_size": 1.4, "mean_absolute_difference_in_changes_between_members_as_percent_of_their_mean_size": 5.6}, "HSE06 against r²SCAN+rVV10": {"on_each_member's_sign": {"agree": 6, "disagree": 0}, "on_each_pair's_order": {"agree": 15, "disagree": 0}, "mean_difference": -2.55, "mean_absolute_difference_as_percent_of_the_mean_size": 3.5, "mean_absolute_difference_in_changes_between_members_as_percent_of_their_mean_size": 4.0}}}, {"quantity": "the polarisation that reverses by the layered hexagonal structure, in μC/cm²", "methods_and_checks": ["DFT, from structures that the learned potential PET-MAD proposed. Each semilocal functional has its own relaxations, and any other method is a single point on those of r²SCAN+rVV10. The nearest checks against measurements follow, for r²SCAN+rVV10. The polarisation, against the remanent one of AlScN, AlBN, AlYN, AlGdN, GaScN and ZnMgO films: 7% off on 15 values (mark 10%); the changes are 37% off; 6 of 6 go the right way. This met our marks."], "members": [{"member": "n = 0 (Al48N48)", "r²SCAN+rVV10": 135.0, "r²SCAN": 134.7, "PBEsol": 133.8, "LDA": 136.0}, {"member": "n = 2 (Al44Ca2Ge2N48)", "r²SCAN+rVV10": 132.9, "r²SCAN": 132.7, "PBEsol": 131.8, "LDA": 133.9}, {"member": "n = 4 (Al40Ca4Ge4N48)", "r²SCAN+rVV10": 131.7, "r²SCAN": 131.4, "PBEsol": 130.7, "LDA": 132.8}, {"member": "n = 6 (Al36Ca6Ge6N48)", "r²SCAN+rVV10": 128.3, "r²SCAN": 128.0, "PBEsol": 127.3, "LDA": 129.4}, {"member": "n = 8 (Al32Ca8Ge8N48)", "r²SCAN+rVV10": 126.0, "r²SCAN": 125.6, "PBEsol": 125.2, "LDA": 127.2}, {"member": "n = 12 (Al24Ca12Ge12N48)", "r²SCAN+rVV10": 119.0, "r²SCAN": 118.6, "PBEsol": 118.3, "LDA": 120.2}], "agreement": {"margin": 0.3, "all methods": {"on_each_member's_sign": {"agree": 6, "disagree": 0}, "on_each_pair's_order": {"agree": 15, "disagree": 0}}, "r²SCAN against r²SCAN+rVV10": {"on_each_member's_sign": {"agree": 6, "disagree": 0}, "on_each_pair's_order": {"agree": 15, "disagree": 0}, "mean_difference": -0.317, "mean_absolute_difference_as_percent_of_the_mean_size": 0.2, "mean_absolute_difference_in_changes_between_members_as_percent_of_their_mean_size": 1.2}, "PBEsol against r²SCAN+rVV10": {"on_each_member's_sign": {"agree": 6, "disagree": 0}, "on_each_pair's_order": {"agree": 15, "disagree": 0}, "mean_difference": -0.967, "mean_absolute_difference_as_percent_of_the_mean_size": 0.8, "mean_absolute_difference_in_changes_between_members_as_percent_of_their_mean_size": 3.3}, "LDA against r²SCAN+rVV10": {"on_each_member's_sign": {"agree": 6, "disagree": 0}, "on_each_pair's_order": {"agree": 15, "disagree": 0}, "mean_difference": 1.1, "mean_absolute_difference_as_percent_of_the_mean_size": 0.9, "mean_absolute_difference_in_changes_between_members_as_percent_of_their_mean_size": 1.5}}}]}